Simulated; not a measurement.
{"property": "formation energy and charge levels of a defect in a 2D semiconductor or insulator", "host": "monolayer MoTe₂ (2H)", "formula": "MoTe2", "defect": "an adatom of Cl", "symbol": "Cl_ad", "series": ["Adatoms on monolayer MoTe₂, with what is put in changing", "Monolayers with Cl as an adatom, with the host changing"], "method": "Plane-wave PAW DFT in our DFT code, on a free-standing monolayer that repeats only in its plane, with no symmetry and no vibrations. r²SCAN+rVV10 made 86 rough relaxations in a cell of 36 sites at one k-point, from different sites, remade bonds, random moves and net spins, and from the lowest neutral shapes among 120 relaxations in the learned potential PET-MAD and in another. r²SCAN+rVV10 relaxed the lowest few at each charge in the main cell of 108 sites at Γ, and HSE06, which has no dispersion here, relaxed the lowest few of those, and each charge's shape at the next. r²SCAN+rVV10 also tried HSE06's lowest. rev-vdW-DF2 relaxed only r²SCAN+rVV10's lowest, or failing that HSE06's. Each of these three functionals has its own lattice, which is held. Forces were brought under 0.025 eV/Å. The charges from −2 to +2 were tried. The screened hybrid is a single point on HSE06's structure. It is r²SCAN with a share of exact exchange that follows the sheet's calculated screening, from 5% at short range to 100% at long range. Spin–orbit coupling is only in the values that name it, which are single points with any moment along the normal. Each listed charge's lowest state in the main cell was tested by our DFT code's search for lower electronic states. A charged cell is corrected to a lone defect by our own form of the dielectric-slab correction (after Komsa and others, Phys. Rev. X 4, 031044), with r²SCAN+rVV10's static polarisabilities and the far atoms' potentials.", "lab_check_and_known_error": "This kind missed its lab check for levels, sites and ionisation energies, and passed it for the type of doping. The levels were measured by tunnelling in Mo and W dichalcogenides on substrates, while these sheets are free, and are themselves uncertain by 0.1 to 0.35 eV. With spin–orbit shifts added, HSE06's one-electron levels missed 21 measured depths by 0.30 eV on average (14% of the gap, against a mark of 10%), mostly by being shallower, and ordered 87% of clearly different pairs rightly. Its charge transition levels missed 12 by 0.29 eV (15%), the screened hybrid's by 0.27 (14%), and both ordered only 55% rightly. HSE06 had the measured type of doping in 24 of 26 cases, and the site, shape or spin in 10 of 14, some of them measured on thicker crystals, and two hosts' ionisation energies missed by 3% on average. Before doubtful measurements were set aside those were 25 of 29, 10 of 15 and, for three hosts, 6%. No formation energy was checked against a measurement. In r²SCAN+rVV10, and mostly in Mo and W dichalcogenides, a cell about twice as large moved formation energies and levels by 0.02 eV on average (under 1% of the mean energy or gap), though a shallow carrier's can move by 0.2. In that functional VASP repeated 49 formation energies to 0.02 eV on average (0.7% of their mean size), and 99 levels to under 0.01 eV (0.3% of the gap). In 59 cases from across this kind, a search with three times the starts found an HSE06 state that was over 0.1 eV lower (4% of a typical gap) at 10 of 195 charges, by up to 0.85 eV, though at none in a Mo or W dichalcogenide.", "definitions": "A defect counts as named while its guests stay near their sites and no other atom leaves its own by most of a bond. Other defects of the same atoms, such as swaps, weren't searched in full. Charge transition levels are thermodynamic, between the lowest shapes and spins found at each charge, and include the weakly screened energy of charging a sheet in vacuum. Of the band gaps, only the screened hybrid's and G₀W₀'s have that energy too, so a level just beyond another method's edge (a negative depth) can be inside a free sheet's gap. The screened hybrid's depths can be a few tenths of an eV too large, as its gap is mostly wider than G₀W₀'s and lacks spin–orbit coupling. A substrate or a dielectric would narrow the gap, and make donors and acceptors shallower. A carrier spreads over the cell if its mean weight on the outer half of the atoms is over 60% of that on all. A charge that is only such a carrier isn't counted, and a method that doesn't hold a charge has no value for its levels. A defect that is positive at mid-gap acts as a donor, and one that is negative as an acceptor, while a neutral one may still be a deep trap. There two charges are given where a level lies within 0.1 eV, and a neutral defect's spread carrier counts as given up. The screening length is 2π times the in-plane polarisability. One-electron levels are Kohn–Sham eigenvalues above that method's valence band, aligned by the far atoms with no charge correction. They're among the ten bands on either side of the last filled one, less those that spread over the cell. Without spin or spin–orbit coupling each holds two electrons. HSE06's solid reservoirs have r²SCAN+rVV10's cells, which are scaled to its own minimum unless they hold layers, chains or molecules. In a limit that is rich in one of the host's elements, the monolayer sets the other's, and no further compound is considered. A method in which the monolayer is unstable against its elements has no such limits. Heights count from the bent sheet, and nearest atoms are in Å from the defect's middle, with z along the normal. Moments are Hirshfeld's. A small v is a vacancy.", "notes": ["At the charge +2, r²SCAN+rVV10 didn't hold a further hole at the defect.", "At the charge -2, r²SCAN+rVV10 didn't hold a further electron at the defect."], "host_values": {"lattice_constants_Å": {"HSE06": [3.512], "r²SCAN+rVV10": [3.54], "rev-vdW-DF2": [3.538]}, "bonds_in_HSE06_Å": {"Mo–Te": [2.7]}, "band_gap_eV": {"HSE06": 1.57, "screened hybrid": 1.9, "r²SCAN+rVV10": 1.17, "rev-vdW-DF2": 1.11, "r²SCAN+rVV10 with spin–orbit coupling": 1.04, "G₀W₀ from r²SCAN, on HSE06's structure": 1.67}, "valence_band_from_the_vacuum_eV": {"HSE06": -5.22, "screened hybrid": -5.4, "r²SCAN+rVV10": -5.08, "rev-vdW-DF2": -5.08, "r²SCAN+rVV10 with spin–orbit coupling": -4.95}, "static_screening_length_in_r²SCAN+rVV10_Å": 67.6, "carriers_trapped_by_the_perfect_sheet": {"about": "In the same cells and methods, the sheet with no defect was searched for a pair of holes or of electrons that traps itself, from joined atoms and broken bonds, and in HSE06 for a single carrier, from a few distortions. A positive depth means that they are lower trapped than in the band, and a negative one that the state is metastable. No barrier to trapping was calculated, and none of this was checked against a measurement.", "states": [{"carriers": "an electron", "structure_in_HSE06": "No bond is made or broken. The largest moment is 0.78 μB, on Mo.", "transition": "(0/-1)", "below_the_conduction_band_eV": {"HSE06": -0.06, "screened hybrid": 0.02}}, {"carriers": "two electrons", "structure_in_HSE06": "No bond is made or broken. The largest moment is 0.80 μB, on Mo.", "transition": "(0/-2)", "below_the_conduction_band_eV": {"HSE06": -0.33, "screened hybrid": -0.24}}]}, "formation_energy_eV_per_formula_unit": {"HSE06": -1.0, "r²SCAN+rVV10": -0.66, "rev-vdW-DF2": -0.53}}, "formation_energy_when_neutral_eV": {"from Cl₂ gas": {"HSE06": 0.22, "r²SCAN+rVV10": -0.09, "rev-vdW-DF2": -0.08}}, "energy_released_as_the_free_neutral_atom_joins_the_sheet_eV": {"HSE06": 1.09, "r²SCAN+rVV10": 1.4, "rev-vdW-DF2": 1.5}, "charge_with_the_Fermi_level_at_mid_gap": {"HSE06": "-1", "screened hybrid": "-1", "r²SCAN+rVV10": "-1", "rev-vdW-DF2": "-1"}, "charges_stable_within_the_gap": {"HSE06": [1, 0, -1], "screened hybrid": [1, 0, -1]}, "charge_transition_levels": [{"transition": "(+1/0)", "from_the_vacuum_eV": {"HSE06": -4.83, "screened hybrid": -4.9, "r²SCAN+rVV10": -4.89, "rev-vdW-DF2": -4.97, "r²SCAN+rVV10 with spin–orbit coupling": -4.89}, "above_the_valence_band_eV": {"HSE06": 0.38, "screened hybrid": 0.5, "r²SCAN+rVV10": 0.18, "rev-vdW-DF2": 0.11, "r²SCAN+rVV10 with spin–orbit coupling": 0.06}, "below_the_conduction_band_eV": {"HSE06": 1.19, "screened hybrid": 1.4, "r²SCAN+rVV10": 0.99, "rev-vdW-DF2": 1.0, "r²SCAN+rVV10 with spin–orbit coupling": 0.98}}, {"transition": "(0/-1)", "from_the_vacuum_eV": {"HSE06": -4.62, "screened hybrid": -4.62, "r²SCAN+rVV10": -4.63, "rev-vdW-DF2": -4.74, "r²SCAN+rVV10 with spin–orbit coupling": -4.62}, "above_the_valence_band_eV": {"HSE06": 0.6, "screened hybrid": 0.78, "r²SCAN+rVV10": 0.44, "rev-vdW-DF2": 0.34, "r²SCAN+rVV10 with spin–orbit coupling": 0.33}, "below_the_conduction_band_eV": {"HSE06": 0.97, "screened hybrid": 1.12, "r²SCAN+rVV10": 0.73, "rev-vdW-DF2": 0.77, "r²SCAN+rVV10 with spin–orbit coupling": 0.71}}], "agreement_of_the_methods": "HSE06, r²SCAN+rVV10 and rev-vdW-DF2 disagree on the sign of the formation energy from the elements, and span 0.31 eV, or 141% of the largest. HSE06, screened hybrid, r²SCAN+rVV10 and rev-vdW-DF2 agree on its charge at mid-gap. From the vacuum, the 4 functionals' (+1/0) levels span 0.14 eV, or 9% of HSE06's gap. From the vacuum, the 4 functionals' (0/-1) levels span 0.12 eV, or 8% of HSE06's gap.", "states": [{"charge": 1, "method": "HSE06", "net_spin_μB": 0, "structure": "One Cl lies 2.01 Å beyond the sheet's outer plane of atoms, in line with a site of Te along the normal, with 1 Te at 2.37 Å. Of the host's atoms, these have drawn together: Te–Te from 3.57 to 3.06 Å.", "Bader_charges_e": ["Cl -0.47"], "one_electron_levels_in_the_gap_eV": {"HSE06": ["1.32: empty, 41% on Te, 40% on Mo, 18% on Cl", "1.52: empty, 63% on Mo, 37% on Te"], "r²SCAN+rVV10 with spin–orbit coupling": ["0.75 (×2): empty", "0.95 (×2): empty", "1.02 (×2): empty"]}, "charge_correction_eV": 0.64, "nearest_atoms": ["Cl 0.00 0.00 3.80", "Te 0.00 0.00 1.43", "Te 3.56 0.00 1.84", "Te -1.78 3.09 1.84", "Te 1.78 -3.09 1.84", "Te 1.78 3.08 1.84", "Te -1.78 -3.09 1.84", "Te -3.56 0.00 1.84"]}, {"charge": 0, "method": "HSE06", "net_spin_μB": 1, "structure": "One Cl lies 2.40 Å beyond the sheet's outer plane of atoms, leaning from its nearest atom, with 1 Te at 2.64 Å.", "largest_moments_μB": ["Mo 0.38", "Cl 0.34", "Te 0.24", "Mo -0.05", "Mo -0.05", "Mo 0.05", "Mo 0.05"], "Bader_charges_e": ["Cl -0.52"], "one_electron_levels_in_the_gap_eV": {"HSE06": ["0.92: down, empty, 38% on Te, 34% on Mo, 28% on Cl"], "r²SCAN+rVV10 with spin–orbit coupling": ["0.42: empty"]}, "nearest_atoms": ["Cl 0.00 0.00 4.20", "Te 0.80 0.45 1.73", "Te -2.74 0.46 1.81", "Te -0.96 -2.61 1.81", "Te -0.95 3.52 1.82", "Te 2.58 -2.59 1.82"], "next_states_found": [{"higher_by_eV": {"HSE06": 0.15}, "net_spin_μB": 1, "structure": "One Cl lies 2.34 Å beyond the sheet's outer plane of atoms, in a hollow, with 3 Te at 3.09 (×2) and 3.13 Å."}]}, {"charge": -1, "method": "HSE06", "net_spin_μB": 0, "structure": "One Cl lies 2.45 Å beyond the sheet's outer plane of atoms, in a hollow, with 3 Te at 3.18 Å.", "Bader_charges_e": ["Cl -0.75"], "one_electron_levels_in_the_gap_eV": {"HSE06": ["0.09: filled, 68% on Mo, 25% on Te, 8% on Cl"], "r²SCAN+rVV10 with spin–orbit coupling": []}, "charge_correction_eV": 0.82, "nearest_atoms": ["Cl 0.00 0.00 4.26", "Te 1.77 1.02 1.83", "Te 0.00 -2.04 1.83", "Te -1.77 1.02 1.83", "Mo 0.00 2.01 0.04", "Mo 1.74 -1.01 0.04", "Mo -1.75 -1.01 0.04", "Te 0.00 4.05 1.81", "Te 3.51 -2.03 1.81", "Te -3.51 -2.03 1.80"], "next_states_found": [{"higher_by_eV": {"HSE06": 0.17}, "net_spin_μB": 0, "structure": "One Cl lies 2.63 Å beyond the sheet's outer plane of atoms, in line with a site of Mo along the normal, with 3 Te at 3.28 and 3.30 (×2) Å. No covalent bond's length joins the Cl to the sheet."}]}], "lowest_neutral_shapes_of_the_search": [{"method": "r²SCAN+rVV10, roughly, in the small cell", "above_the_lowest_eV": 0.0, "net_spin_μB": 1, "structure": "One Cl lies 2.40 Å beyond the sheet's outer plane of atoms, leaning from its nearest atom, with 1 Te at 2.65 Å."}, {"method": "r²SCAN+rVV10, roughly, in the small cell", "above_the_lowest_eV": 0.12, "net_spin_μB": 1, "structure": "One Cl lies 2.34 Å beyond the sheet's outer plane of atoms, in a hollow, with 3 Te at 3.09 (×2) and 3.17 Å."}], "run_times": ["r²SCAN+rVV10 single point in our DFT code (36 atoms): 14 s on 4 vCPUs (AMD EPYC).", "r²SCAN+rVV10 rough relaxations of the search, up to eight in turn, in our DFT code, 17 runs (37 atoms): 85 to 6,268 s each on 4 vCPUs (AMD EPYC, Intel Xeon).", "relaxations with a learned potential, and not DFT (37 atoms): 10 s on one shared H100.", "relaxations with the learned potential PET-MAD, and not DFT (37 atoms): 63 s on 16 vCPUs (AMD EPYC).", "r²SCAN+rVV10 single point in our DFT code, 5 runs (108 to 109 atoms): 43 to 83 s each on 16 vCPUs (AMD EPYC).", "r²SCAN+rVV10 relaxation in our DFT code, 10 runs (109 atoms): 50 to 4,747 s each on 16 vCPUs (AMD EPYC).", "HSE06 single point in our DFT code (108 atoms): 14 s on one H100.", "HSE06 relaxation in our DFT code, 7 runs (109 atoms): 12 to 34 s each on one H200.", "HSE06 relaxation in our DFT code, 2 runs (109 atoms): 27 s each on one H100.", "HSE06 search for a lower electronic state in our DFT code, 2 runs (109 atoms): 48 to 63 s each on one H200.", "r²SCAN+rVV10 search for a lower electronic state in our DFT code, 4 runs (109 atoms): 264 to 463 s each on 16 vCPUs (AMD EPYC).", "screened hybrid single point in our DFT code (108 atoms): 31 s on one H200.", "screened hybrid single point with a search for a lower electronic state in our DFT code, 3 runs (109 atoms): 46 to 123 s each on one H200.", "rev-vdW-DF2 single point in our DFT code (108 atoms): 26 s on 16 vCPUs (AMD EPYC).", "rev-vdW-DF2 relaxation with a search for a lower electronic state in our DFT code, 3 runs (109 atoms): 43 to 301 s each on 16 vCPUs (AMD EPYC).", "r²SCAN+rVV10 spin–orbit single point in our DFT code (108 atoms): 15 s on one H200.", "r²SCAN+rVV10 spin–orbit single point with a search for a lower electronic state in our DFT code, 3 runs (109 atoms): 21 to 45 s each on one H200.", "HSE06 search for a lower electronic state in our DFT code (109 atoms): 59 s on one H100."]}